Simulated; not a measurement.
{"formula": "MgWO3(TeO3)", "space_group": "R3", "property": "relaxed structure and formation energy", "method": {"name": "r²SCAN+rVV10", "program": "our DFT code", "known_error": "On layered crystals in our tests, it missed measured formation enthalpies by 0.08 eV per atom and volumes by 1.9% on average. Its competing phases and elements may have used any of our builds. Put on one zero, their energies agreed within 0.13 meV per atom in nine of ten, but about one magnetic run in fifty ended in another state."}, "notes": ["A learned potential took the relaxation's first steps, and DFT finished it. No distortion of lower symmetry was looked for, except any that an order of spins or orbitals brings, so the crystal may be unstable against one.", "The values with spin–orbit coupling rest on a further run, with no atom moved. All the others leave it out. In our tests on six compounds, our DFT code and VASP differed by 0.01 eV per atom on average in the coupling's effect on the formation energy.", "The hull is built from a list of measured and predicted phases of these elements, in the same method. Most of those were relaxed by a learned potential and then loosely by DFT, which in a few left the potential's cell as it was.", "In our tests the cohesive energies of 22 transition metals missed by 0.4 eV per atom on average, and a compound carries its elements' errors in proportion.", "A label such as O1 counts that element's sites, in the structure's order.", "Through its 6 O, Mg shares edges with 3 W, and corners with 3 Te. Through its 6 O, W shares edges with 3 Mg, and corners with 3 Te. Through its 3 O, Te shares corners with 3 Mg and 3 W.", "The formation energy is relative to hcp Mg, bcc W, trigonal Te and O₂ molecules.", "The relaxed crystal is itself among the listed phases, one from the Materials Project.", "In a wide-gap oxide of Ti, V, Nb, Ta, Mo or W, the gap in r²SCAN+rVV10 is typically 0 to 15% below the measured edge of absorption, by our tests."], "caution": "Some of these results are doubtful; see the notes after them.", "structure": {"cell": {"a": 5.171, "c": 16.137}, "sites": [["Mg", "3a", 0, 0, 0], ["W", "3a", 0, 0, 0.3065], ["Te", "3a", 0, 0, 0.7838], ["O", "9b", 0.003, 0.3542, 0.0609], ["O", "9b", 0.05, 0.7098, 0.9253]], "relaxed_in": "r²SCAN+rVV10", "before_relaxation": {"source": "a calculated one from the Materials Project", "space_group": "R3", "cell": {"a": 5.298, "c": 15.621}, "sites": [["Mg", "3a", 0, 0, 0], ["W", "3a", 0, 0, 0.306], ["Te", "3a", 0, 0, 0.7866], ["O", "9b", 0.005, 0.358, 0.0605], ["O", "9b", 0.0614, 0.7241, 0.9191]]}}, "values": {"formation_energy_eV_per_atom": -2.057, "energy_above_hull_meV_per_atom": 114, "cohesive_energy_eV_per_atom": 5.37, "band_gap_eV": 3.5, "gap_is_direct": false, "least_direct_gap_eV": 3.97, "density_g_per_cm3": 5.76, "volume_Å3_per_atom": 13.84, "magnetic_order": "none", "formation_energy_with_spin_orbit_eV_per_atom": -2.044, "band_gap_with_spin_orbit_eV": 3.43, "least_direct_gap_with_spin_orbit_eV": 3.77, "dimensions_of_bonding": 2, "is_polar": true, "nearest_neighbours_Å": {"W–O": 1.77, "Te–O": 1.92, "Mg–O": 2.04}, "neighbours": {"Mg": "6 O (3 at 2.04 and 3 at 2.07 Å) [MgO₆ octahedron, angles 81 to 99°]", "W": "6 O (3 at 1.77 and 3 at 2.19 Å) [WO₆ octahedron, uneven bonds, angles 83 to 102°]", "Te": "3 O at 1.92 Å [TeO₃ trigonal pyramid]", "O1": "1 Te at 1.92 Å, 1 Mg at 2.07 Å and 1 W at 2.19 Å", "O2": "1 W at 1.77 Å and 1 Mg at 2.04 Å"}, "shortest_distances_of_other_pairs_Å": {"Mg–W": 3.02}, "lowest_mixture_of_other_formulas": [{"formula": "MgWO4", "space_group": "P2/c", "share_of_atoms": 0.667, "formation_energy_eV_per_atom": -2.696, "structure_is_from": "the Materials Project"}, {"formula": "TeO2", "space_group": "P4_32_12", "share_of_atoms": 0.333, "formation_energy_eV_per_atom": -1.121, "structure_is_from": "the Materials Project"}], "energy_above_that_mixture_meV_per_atom": 114}, "notes_on_the_results": {"notes": ["The strongest bonds, judged by their lengths, form layers, and the shortest contact between those is Te–O at 2.81 Å.", "Learned potentials relaxed some other structures of this formula and put them higher, and DFT didn't calculate them, so one may still be lower. The nearest is in space group P1, and is estimated to lie about 35 meV per atom higher.", "No moments survive from a start with parallel spins.", "The band gap is indirect, from a point near k = (0.3, −0.22, 1.38) to Γ. The least direct gap lies at a point near k = (0.29, −0.27, 1.28). Here k is in the reciprocal axes of the conventional cell."]}, "run_times": {"relaxation_and_ground_state": ["The learned potential PET-MAD, first guess at the structure, which DFT may not use (9 atoms): 11 s on 4 vCPUs (AMD EPYC).", "Our DFT code, r²SCAN+rVV10 single point, 2 runs (9 atoms): 6 s (4×4×4 k-mesh) and 10 s (81 k-points, spin-polarised) on 4 vCPUs (AMD EPYC).", "Our DFT code, r²SCAN+rVV10 relaxation (9 atoms, 81 k-points, 8 steps): 13 s on 4 vCPUs (AMD EPYC).", "Our DFT code, r²SCAN+rVV10 relaxation (9 atoms, 7×7×7 k-mesh, 2 steps): 8 s on 16 vCPUs (AMD EPYC).", "Our DFT code, r²SCAN+rVV10 single point with band energies, 3 runs (9 atoms, 81 k-points): from 9 s (bands at 45 k-points) to 14 s (bands at 91 k-points) on 4 vCPUs (AMD EPYC), summing to 33 s.", "Our DFT code, r²SCAN+rVV10+SOC single point with band energies (9 atoms, 4×4×4 k-mesh, bands at 12 k-points): 6 s on 16 vCPUs (AMD EPYC).", "Together these used 8.6 vCPU-minutes."]}}